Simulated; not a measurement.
{"formula": "Sc5NiAl4", "space_group": "P4/mmm", "property": "electric field gradients and quadrupole couplings", "method": {"name": "r²SCAN", "program": "our DFT code", "known_error": "In our tests on 74 crystals, 83 quadrupole couplings of various elements lay typically 10% from the measured ones, and within 25% four times in five, though small ones can be far off."}, "notes": ["The gradients are for atoms at rest. Vzz is the tensor's principal value of largest size. A coupling is the size of eQVzz/h, for the isotope's tabulated quadrupole moment Q (Stone, IAEA, INDC(NDS)-0833, 2021). A site's number counts its element's sites in the structure's order.", "The gradient at Ni is less sure than the known error says. In our repeats of gradients over 0.3 × 10²¹ V/m² that passed our other checks, our DFT code's and VASP's sizes differed by over a quarter at 17 of 48 sites of Ni and 12 of 44 of Ir, against 4% of all others."], "caution": "Some of these results are doubtful; see the notes after them.", "structure": {"cell": {"a": 3.301, "c": 16.945}, "sites": [["Sc", "1a", 0, 0, 0], ["Sc", "2g", 0, 0, 0.2063], ["Sc", "2g", 0, 0, 0.4128], ["Ni", "1d", 0.5, 0.5, 0.5], ["Al", "2h", 0.5, 0.5, 0.1031], ["Al", "2h", 0.5, 0.5, 0.3093]], "relaxed_in": "r²SCAN", "starting_structure": "a calculated one from the Alexandria database"}, "values": {"sites": {"Sc1": {"Vzz_1e21_V_per_m2": 0.37, "asymmetry": 0.0, "isotope": "45Sc", "quadrupole_coupling_size_MHz": 1.97, "highest_NQR_line_MHz": 0.422}, "Sc2": {"Vzz_1e21_V_per_m2": 0.28, "asymmetry": 0.0, "isotope": "45Sc", "quadrupole_coupling_size_MHz": 1.5, "highest_NQR_line_MHz": 0.322}, "Sc3": {"Vzz_1e21_V_per_m2": 1.18, "asymmetry": 0.0, "isotope": "45Sc", "quadrupole_coupling_size_MHz": 6.26, "highest_NQR_line_MHz": 1.34}, "Ni": {"Vzz_1e21_V_per_m2": -0.65, "asymmetry": 0.0, "isotope": "61Ni", "quadrupole_coupling_size_MHz": 2.55, "highest_NQR_line_MHz": 1.28}, "Al1": {"Vzz_1e21_V_per_m2": -0.17, "asymmetry": 0.0, "Vzz_axis": "along c", "isotope": "27Al", "quadrupole_coupling_size_MHz": 0.618, "highest_NQR_line_MHz": 0.185}, "Al2": {"Vzz_1e21_V_per_m2": -0.21, "asymmetry": 0.0, "Vzz_axis": "along c (towards a neighbouring Ni)", "isotope": "27Al", "quadrupole_coupling_size_MHz": 0.741, "highest_NQR_line_MHz": 0.222}}}, "ground_state": {"method": "r²SCAN", "program": "our DFT code", "energy_above_hull_meV_per_atom": 46, "magnetic_order": "none"}, "notes_on_the_results": {"notes": ["At Al2, a coarser mesh of k-points changes the gradient by 5%.", "By Löwdin's projections, Al1's p orbital along the axis of Vzz holds 0.85 electrons, and the two across it 0.83 each on average; Al2's p orbital along the axis of Vzz holds 0.91 electrons, and the two across it 0.84 each on average. These counts move charge from anions to cations, so they compare only between sites with like neighbours, and to about 0.03 electron. In our tests an imbalance of under 0.2 electron followed the gradient poorly.", "At Sc1, Sc2, Sc3 and Ni, a coarser mesh of k-points may change the gradient by up to a quarter, or by 0.04 × 10²¹ V/m² where it is small."]}, "run_times": {"this_property": ["Our DFT code, r²SCAN single point with electric field gradients (10 atoms, 2,166 k-points): 15 s on 16 vCPUs (AMD EPYC).", "Our DFT code, r²SCAN single point with electric field gradients (10 atoms, 1,024 k-points): 28 s on 4 vCPUs (AMD EPYC).", "Our DFT code, r²SCAN single point (10 atoms, 484 k-points): 23 s on 4 vCPUs (AMD EPYC).", "Together these used 7.4 vCPU-minutes."]}}